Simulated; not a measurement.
{"formula": "Zn11AlSn", "space_group": "C2/m", "property": "electric field gradients and quadrupole couplings", "method": {"name": "r²SCAN", "program": "dft", "known_error": "In our tests on 74 crystals, 83 quadrupole couplings of various elements lay typically 10% from the measured ones, and within 25% four times in five, though small ones can be far off."}, "notes": ["The gradients are for atoms at rest. Vzz is the tensor's principal value of largest size. A coupling is the size of eQVzz/h, for the isotope's tabulated quadrupole moment Q (Stone, IAEA, INDC(NDS)-0833, 2021). A site's number counts its element's sites in the structure's order.", "Spin–orbit coupling is left out, which can move the gradients at and beside Sn. In our tests it moved some heavy elements' by next to nothing, and Bi's in Bi₂Se₃ by over half.", "The remaining notes are on the crystal's structure and ground state.", "r²SCAN puts grey tin, the reference for Sn, about 0.1 eV per atom too far below white tin, the metal (against the real difference in Mehl et al., arXiv:2010.07168). So a metal's formation energy can be about 0.1 eV too high for each Sn atom, as our fit to measured intermetallics also finds, with a wide scatter. That changes its energy above the hull only where elemental Sn is a competing phase."], "caution": "Some of these results are doubtful; see the notes after them.", "values": {"sites": {"Zn1": {"Vzz_1e21_V_per_m2": 1.57, "asymmetry": 0.53, "isotope": "67Zn", "quadrupole_coupling_size_MHz": 4.65, "highest_NQR_line_MHz": 1.33}, "Zn2": {"Vzz_1e21_V_per_m2": 2.23, "asymmetry": 0.51, "isotope": "67Zn", "quadrupole_coupling_size_MHz": 6.59, "highest_NQR_line_MHz": 1.89}, "Zn3": {"Vzz_1e21_V_per_m2": -2.09, "asymmetry": 0.83, "isotope": "67Zn", "quadrupole_coupling_size_MHz": 6.16, "highest_NQR_line_MHz": 1.68}, "Zn4": {"Vzz_1e21_V_per_m2": 2.03, "asymmetry": 0.54, "isotope": "67Zn", "quadrupole_coupling_size_MHz": 5.99, "highest_NQR_line_MHz": 1.71}, "Al": {"Vzz_1e21_V_per_m2": 0.73, "asymmetry": 0.33, "Vzz_axis": "at 64° to its shortest bond (to Zn)", "isotope": "27Al", "quadrupole_coupling_size_MHz": 2.6, "highest_NQR_line_MHz": 0.763}, "Sn": {"Vzz_1e21_V_per_m2": null}}}, "structure": {"cell": {"a": 5.209, "b": 12.573, "c": 6.784, "beta": 112.32}, "sites": [["Zn", "2a", 0, 0, 0], ["Zn", "4f", 0.25, 0.25, 0.5], ["Zn", "8j", 0.1082, 0.1139, 0.7237], ["Zn", "8j", 0.1765, 0.3229, 0.8534], ["Al", "2b", 0, 0.5, 0], ["Sn", "2d", 0, 0.5, 0.5]], "relaxed_in": "r²SCAN", "starting_structure": "a calculated one from the Alexandria database"}, "ground_state": {"method": "r²SCAN", "program": "dft", "energy_above_hull_meV_per_atom": 91, "magnetic_order": "none"}, "notes_on_the_results": {"notes": ["In 10²¹ V/m², Vzz comes out as +0.22 (asymmetry 0.46) at Sn. That isn't given as a value, since it changes much with the k-points.", "By Löwdin's projections, Al's p orbital along the axis of Vzz holds 1.01 electrons, and the two across it 1.18 each on average. These counts move charge from anions to cations, so they compare only between sites with like neighbours, and to about 0.03 electron. In our tests an imbalance of under 0.2 electron followed the gradient poorly.", "At Zn1, Zn2, Zn3 and Zn4, a coarser mesh of k-points may change the gradient by up to a quarter, or by 0.04 × 10²¹ V/m² where it is small.", "Where the asymmetry is near 1, Vzz's sign and axis say little."]}, "run_times": {"this_property": ["r²SCAN single point with electric field gradients, 2 runs (13 atoms): 12 s (450 k-points) and 42 s (900 k-points) on 16 vCPUs (AMD EPYC).", "r²SCAN single point (13 atoms, 450 k-points): 21 s on 16 vCPUs (AMD EPYC).", "Together these used 20 vCPU-minutes."]}}